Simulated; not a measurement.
{"series": "The ions of Ru(OH)X, in the gas", "what_changes": "the ligand X", "about": "These values are gathered from the members' own records, and the series may have further members that aren't given here. A pair of members is compared in the methods that have both. The methods disagree on it if two put it in opposite orders, each by more than any stated margin, and it's otherwise too close to tell if one is within that margin. Signs are counted likewise. A percentage is null where the mean size is within the margin. Agreement between methods doesn't show that they're right.", "quantities": [{"quantity": "the vertical ionisation energy, in eV", "methods_and_checks": ["Single points in PySCF, in a triple-zeta basis with diffuse functions (quadruple zeta for CCSD(T)), on ωB97X-D3(BJ) structures, with a shared spin–orbit shift and, unless the value is vertical, zero-point energy. A member may never have been made. The check that follows covers only the members that are marked as within it. On 24 measured vertical ionisation energies of transition metals' compounds (d⁰ and d¹⁰ halides and oxides, metallocenes and two carbonyls), ωB97M-V is off by a mean of 0.22 eV (2.3%), which passes the limit of 5% that was set beforehand, as do its trends."], "members": [{"member": "RuF(OH) (X = F)", "ωB97M-V": 9.77, "PBE0-D3(BJ)": 9.77, "r²SCAN-D4": 9.6, "B2GP-PLYP-D3(BJ)": 9.82, "CCSD(T)": 9.92}, {"member": "RuCl(OH) (X = Cl)", "ωB97M-V": 9.91, "PBE0-D3(BJ)": 9.6, "r²SCAN-D4": 9.38, "B2GP-PLYP-D3(BJ)": 9.67, "CCSD(T)": 9.66}, {"member": "Ru(OH)2 (X = OH, hydroxo)", "ωB97M-V": 9.08, "PBE0-D3(BJ)": 9.05, "r²SCAN-D4": 8.82, "B2GP-PLYP-D3(BJ)": 9.11, "CCSD(T)": 9.18}], "agreement": {"margin": 0.05, "all methods": {"on_each_member's_sign": {"agree": 3, "disagree": 0}, "on_each_pair's_order": {"agree": 2, "disagree": 1}}, "PBE0-D3(BJ) against ωB97M-V": {"on_each_member's_sign": {"agree": 3, "disagree": 0}, "on_each_pair's_order": {"agree": 2, "disagree": 1}, "mean_difference": -0.113, "mean_absolute_difference_as_percent_of_the_mean_size": 1.2, "mean_absolute_difference_in_changes_between_members_as_percent_of_their_mean_size": 37.3}, "r²SCAN-D4 against ωB97M-V": {"on_each_member's_sign": {"agree": 3, "disagree": 0}, "on_each_pair's_order": {"agree": 2, "disagree": 1}, "mean_difference": -0.32, "mean_absolute_difference_as_percent_of_the_mean_size": 3.3, "mean_absolute_difference_in_changes_between_members_as_percent_of_their_mean_size": 43.4}, "B2GP-PLYP-D3(BJ) against ωB97M-V": {"on_each_member's_sign": {"agree": 3, "disagree": 0}, "on_each_pair's_order": {"agree": 2, "disagree": 1}, "mean_difference": -0.0533, "mean_absolute_difference_as_percent_of_the_mean_size": 1.1, "mean_absolute_difference_in_changes_between_members_as_percent_of_their_mean_size": 34.9}, "CCSD(T) against ωB97M-V": {"on_each_member's_sign": {"agree": 3, "disagree": 0}, "on_each_pair's_order": {"agree": 2, "disagree": 1}, "mean_difference": 0.0, "mean_absolute_difference_as_percent_of_the_mean_size": 1.7, "mean_absolute_difference_in_changes_between_members_as_percent_of_their_mean_size": 48.2}}}, {"quantity": "the adiabatic ionisation energy, in eV", "methods_and_checks": ["Single points in PySCF, in a triple-zeta basis with diffuse functions (quadruple zeta for CCSD(T)), on ωB97X-D3(BJ) structures, with a shared spin–orbit shift and, unless the value is vertical, zero-point energy. A member may never have been made. Each ion has the lowest form that any start reached. Other isomers weren't searched for, and may lie lower. The check that follows covers only the members that are marked as within it. On 23 measured adiabatic ionisation energies of transition metals' compounds (small oxides, carbonyls, Cp compounds and three monofluorides), ωB97M-V is off by a mean of 0.22 eV (2.9%), which passes the limit of 5% that was set beforehand, as do its trends."], "members": [{"member": "RuF(OH) (X = F)", "note": "The doublet of RuF(OH)⁺ lies too close to its quartet to be sure of its spin.", "ωB97M-V": 9.46, "PBE0-D3(BJ)": 9.42, "r²SCAN-D4": 9.24, "B2GP-PLYP-D3(BJ)": 9.48, "CCSD(T)": 9.56}, {"member": "RuCl(OH) (X = Cl)", "ωB97M-V": 9.18, "PBE0-D3(BJ)": 9.09, "r²SCAN-D4": 8.9, "B2GP-PLYP-D3(BJ)": 9.11, "CCSD(T)": 9.24}, {"member": "Ru(OH)2 (X = OH, hydroxo)", "note": "The doublet of Ru(OH)2⁺ lies too close to its quartet to be sure of its spin.", "ωB97M-V": 8.68, "PBE0-D3(BJ)": 8.61, "r²SCAN-D4": 8.43, "B2GP-PLYP-D3(BJ)": 8.63, "CCSD(T)": 8.74}], "agreement": {"margin": 0.05, "all methods": {"on_each_member's_sign": {"agree": 3, "disagree": 0}, "on_each_pair's_order": {"agree": 3, "disagree": 0}}, "PBE0-D3(BJ) against ωB97M-V": {"on_each_member's_sign": {"agree": 3, "disagree": 0}, "on_each_pair's_order": {"agree": 3, "disagree": 0}, "mean_difference": -0.0667, "mean_absolute_difference_as_percent_of_the_mean_size": 0.7, "mean_absolute_difference_in_changes_between_members_as_percent_of_their_mean_size": 6.4}, "r²SCAN-D4 against ωB97M-V": {"on_each_member's_sign": {"agree": 3, "disagree": 0}, "on_each_pair's_order": {"agree": 3, "disagree": 0}, "mean_difference": -0.25, "mean_absolute_difference_as_percent_of_the_mean_size": 2.7, "mean_absolute_difference_in_changes_between_members_as_percent_of_their_mean_size": 7.7}, "B2GP-PLYP-D3(BJ) against ωB97M-V": {"on_each_member's_sign": {"agree": 3, "disagree": 0}, "on_each_pair's_order": {"agree": 3, "disagree": 0}, "mean_difference": -0.0333, "mean_absolute_difference_as_percent_of_the_mean_size": 0.5, "mean_absolute_difference_in_changes_between_members_as_percent_of_their_mean_size": 11.5}, "CCSD(T) against ωB97M-V": {"on_each_member's_sign": {"agree": 3, "disagree": 0}, "on_each_pair's_order": {"agree": 3, "disagree": 0}, "mean_difference": 0.0733, "mean_absolute_difference_as_percent_of_the_mean_size": 0.8, "mean_absolute_difference_in_changes_between_members_as_percent_of_their_mean_size": 5.1}}}, {"quantity": "the adiabatic electron affinity, in eV", "methods_and_checks": ["Single points in PySCF, in a triple-zeta basis with diffuse functions (quadruple zeta for CCSD(T)), on ωB97X-D3(BJ) structures, with a shared spin–orbit shift and, unless the value is vertical, zero-point energy. A member may never have been made. Each ion has the lowest form that any start reached. Other isomers weren't searched for, and may lie lower. The check that follows covers only the members that are marked as within it. On 36 measured adiabatic electron affinities of transition metals' compounds (mostly oxides and carbonyls, with only two halides), ωB97M-V is off by a mean of 0.20 eV (9.8%), which passes the limit of 12% that was set beforehand, as do its trends."], "members": [{"member": "RuF(OH) (X = F)", "note": "In r²SCAN-D4, RuF(OH)⁻ slid away from the electronic state that it started in.", "ωB97M-V": 1.78, "PBE0-D3(BJ)": 1.59, "r²SCAN-D4": 1.66, "B2GP-PLYP-D3(BJ)": 1.77, "CCSD(T)": 1.81}, {"member": "RuCl(OH) (X = Cl)", "ωB97M-V": 2.11, "PBE0-D3(BJ)": 1.89, "r²SCAN-D4": 1.93, "B2GP-PLYP-D3(BJ)": 2.09, "CCSD(T)": 2.11}, {"member": "Ru(OH)2 (X = OH, hydroxo)", "ωB97M-V": 1.57, "PBE0-D3(BJ)": 1.39, "r²SCAN-D4": 1.46, "B2GP-PLYP-D3(BJ)": 1.58, "CCSD(T)": 1.64}], "agreement": {"margin": 0.05, "all methods": {"on_each_member's_sign": {"agree": 3, "disagree": 0}, "on_each_pair's_order": {"agree": 3, "disagree": 0}}, "PBE0-D3(BJ) against ωB97M-V": {"on_each_member's_sign": {"agree": 3, "disagree": 0}, "on_each_pair's_order": {"agree": 3, "disagree": 0}, "mean_difference": -0.197, "mean_absolute_difference_as_percent_of_the_mean_size": 10.8, "mean_absolute_difference_in_changes_between_members_as_percent_of_their_mean_size": 7.4}, "r²SCAN-D4 against ωB97M-V": {"on_each_member's_sign": {"agree": 3, "disagree": 0}, "on_each_pair's_order": {"agree": 3, "disagree": 0}, "mean_difference": -0.137, "mean_absolute_difference_as_percent_of_the_mean_size": 7.5, "mean_absolute_difference_in_changes_between_members_as_percent_of_their_mean_size": 13.0}, "B2GP-PLYP-D3(BJ) against ωB97M-V": {"on_each_member's_sign": {"agree": 3, "disagree": 0}, "on_each_pair's_order": {"agree": 3, "disagree": 0}, "mean_difference": -0.00667, "mean_absolute_difference_as_percent_of_the_mean_size": 0.7, "mean_absolute_difference_in_changes_between_members_as_percent_of_their_mean_size": 5.6}, "CCSD(T) against ωB97M-V": {"on_each_member's_sign": {"agree": 3, "disagree": 0}, "on_each_pair's_order": {"agree": 3, "disagree": 0}, "mean_difference": 0.0333, "mean_absolute_difference_as_percent_of_the_mean_size": 1.8, "mean_absolute_difference_in_changes_between_members_as_percent_of_their_mean_size": 13.0}}}, {"quantity": "the peak of the total cross section for ionisation by electrons, in Å²", "methods_and_checks": ["The binary-encounter-Bethe (BEB) model, on PySCF's Hartree–Fock orbitals with its threshold moved to DFT's ionisation energy, or on G₀W₀'s levels from ωB97X-D3(BJ). Both have core potentials beyond Ne. On 1 measured peak cross section of a transition metal's compound, BEB on Hartree–Fock's levels is off by 0.30 Å² (2.0%), but that is too few to judge."], "members": [{"member": "RuF(OH) (X = F)", "BEB on Hartree–Fock's levels": 7.29, "BEB on G₀W₀'s levels": 9.0}, {"member": "RuCl(OH) (X = Cl)", "BEB on Hartree–Fock's levels": 9.54, "BEB on G₀W₀'s levels": 11.3}, {"member": "Ru(OH)2 (X = OH, hydroxo)", "BEB on Hartree–Fock's levels": 8.44, "BEB on G₀W₀'s levels": 10.4}], "agreement": {"BEB on G₀W₀'s levels against BEB on Hartree–Fock's levels": {"on_each_member's_sign": {"agree": 3, "disagree": 0}, "on_each_pair's_order": {"agree": 3, "disagree": 0}, "mean_difference": 1.81, "mean_absolute_difference_as_percent_of_the_mean_size": 21.5, "mean_absolute_difference_in_changes_between_members_as_percent_of_their_mean_size": 11.1}}}, {"quantity": "the mean static electronic polarisability, in Å³", "methods_and_checks": ["ωB97M-V without its VV10 term, in PySCF, with all electrons in x2c-TZVPPall and diffuse functions. The polarisability is the electronic part alone, from the dipole in small static fields. The check that follows covers only the members that are marked as within it. On 16 measured polarisabilities (of hydrides, halides, three metallocenes and OsO4), ωB97M-V is off by a mean of 0.31 Å³ (3.6%), which passes the limit of 6% that was set beforehand, as do its trends."], "members": [{"member": "RuF(OH) (X = F)", "ωB97M-V": 5.82}, {"member": "RuCl(OH) (X = Cl)", "ωB97M-V": 8.26}, {"member": "Ru(OH)2 (X = OH, hydroxo)", "ωB97M-V": 6.92}]}]}